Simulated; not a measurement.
{"formula": "PbSnCl6", "space_group": "R-3", "property": "Mössbauer parameters", "of": {"nucleus": "119Sn"}, "method": {"name": "r²SCAN+rVV10", "program": "dft", "known_error": "In our tests its isomer shifts missed 27 measured ones by 0.12 mm/s on average, and its splittings were typically a quarter off, and too large for tin(II)."}, "notes": ["The parameters are for atoms at rest. Velocities are for the γ ray of 23.87 keV. The splitting has the sign of eQVzz, for the excited level's tabulated quadrupole moment Q of −132 mb (Stone, IAEA, INDC(NDS)-0833, 2021).", "The isomer shift is against CaSnO₃ or SnO₂, from the density at the nucleus by a straight line that is fitted to the measured shifts of 27 sites. How well it ranks similar crystals hasn't been tested.", "Spin–orbit coupling is left out, which can move the gradients at and beside Pb and Sn. In our tests it moved some heavy elements' by next to nothing, and Bi's in Bi₂Se₃ by over half.", "The remaining notes are on the crystal's structure and ground state.", "Without spin–orbit coupling, the gap in r²SCAN+rVV10 of a halide of Tl or Pb is typically about 10% too narrow."], "values": {"sites": {"Sn": {"isomer_shift_mm_per_s": 0.69, "quadrupole_splitting_mm_per_s": -0.01, "Vzz_1e21_V_per_m2": 0.087, "asymmetry": 0, "Vzz_axis": "along c"}}}, "structure": {"cell": {"a": 6.459, "c": 18.052}, "sites": [["Pb", "3a", 0, 0, 0], ["Sn", "3b", 0, 0, 0.5], ["Cl", "18f", 0.004, 0.3768, 0.0893]], "relaxed_in": "r²SCAN+rVV10", "starting_structure": "a calculated one from the Alexandria database"}, "ground_state": {"method": "r²SCAN+rVV10", "program": "dft", "energy_above_hull_meV_per_atom": 11, "magnetic_order": "none"}, "notes_on_the_results": {"notes": ["By Löwdin's projections, Sn's valence shell holds 1.05 s and 1.76 p electrons, of which the p orbital along the axis of Vzz holds 0.59 electrons, and the two across it 0.58 each on average. These counts move charge from anions to cations, so they compare only between sites with like neighbours, and to about 0.03 electron. In our tests an imbalance of under 0.2 electron followed the gradient poorly. In a few test crystals an s electron was worth about +3.6 mm/s of shift, and a p electron −0.4."]}, "run_times": {"this_property": ["r²SCAN+rVV10 single point with electric field gradients (8 atoms, 200 k-points): 26 s on 4 vCPUs (Intel Xeon).", "r²SCAN+rVV10 single point (8 atoms, 200 k-points): 30 s on 4 vCPUs (Intel Xeon).", "Together these used 3.7 vCPU-minutes."]}}